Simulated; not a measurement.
{"title": "A matched pair for the selective deposition of HfO₂: Hf(NMe₂)₄, with aniline as the inhibitor, on NiSi(010) and on HfO₂", "precursor": "Hf(NMe₂)₄ [tetrakis(dimethylamido)hafnium]", "inhibitor": "aniline", "co-reactant": "H₂O [water]", "series": ["Selective deposition: Hf(NMe₂)₄ [tetrakis(dimethylamido)hafnium], after aniline, on two surfaces. The first is each member in turn, and the second is amorphous HfO₂ with 6.7 OH per nm²"], "method": "Plane-wave PAW DFT, on periodic slabs. Learned potentials quenched any glass and proposed the poses and paths, and r²SCAN+rVV10 refined the lowest, so it gives the structures, bond lengths and charges. The other functionals' energies are single points on those structures, with hybrids only where the slab has a gap. A lower pose or path may exist, and only a few sorts of first reaction were searched. On a layer those were up to three sorts at what is left of the surface, and one attack on the inhibitor.", "known_errors": "Such calculations failed our test of whether they predict a measured selectivity. A kinetic rule, which we fixed beforehand, turned their energies into a call of growth on one surface, on the other, or with no selectivity. It was right for 22 of 50 published cases (44%), where always saying “no selectivity” is right for 25. Of the 25 selective cases it got 6 and had 3 backwards, and it called 9 of the other 25 selective. Where all the functionals agreed it was right for 19 of 38. On 24 further cases it got 11, as does that same guess. This tests the slabs, the energies and that rule together, and says nothing of any one energy's accuracy. The simpler comparisons of rates that are given here weren't tested themselves, and neither they nor the methods' agreement should be read as a forecast of whether or where a film grows. Each surface is one small, ideal patch, which is taken to stay as it is. A rate is that of the most reactive site that was found, however scarce, so a face with few such sites can seem as reactive as one with many. Steps, grain boundaries, dirt, later reactions, the precursor's decomposition in the gas and the growth of nuclei are left out, so a ratio of first steps' rates isn't a film's selectivity. This method's transition states missed our check against measurements: r²SCAN+rVV10 put 18 of 19, mostly of small molecules on silicon and metals, lower against the gas than experiments do, and was off by 0.38 eV on average (76% of their mean size, or 3.7 decades in a rate at 250 °C), and rev-vdW-DF2 by 0.30 eV (59%). A second check judged r²SCAN+rVV10's mean errors by pass marks that we fixed beforehand. Its measurements are mostly of small molecules, and its desorptions mostly of weakly bound ones, near 200 K. The 55 free-energy barriers to desorption from metals were 22% off, mostly too high, which passes, but is no better than guessing one value for all (rev-vdW-DF2 was 30% off, mostly too low, and misses). Without Au and Ag r²SCAN+rVV10's error is 32%, which would miss. The 31 on bare oxides and graphite were 18% off, which passes (rev-vdW-DF2 was 29% off, and misses). The 20 prefactors of desorption were 1.5 decades off, mostly too high, which only just passes, but is no better than guessing one value for all. The 16 free-energy barriers to a first reaction on metals were 26% off, mostly too low, which misses (rev-vdW-DF2 was 26% off, mostly too low, and misses). The 14 free-energy barriers to a layer's decomposition on metals were 51% off, mostly too high, which misses, and is no better than guessing one value for all (rev-vdW-DF2 was 50% off, and misses). The worst was four times too high, in a perfect layer that left its fragments no free site, and 3 more layers gave no value. The 10 chances that a precursor reacts at a collision were 4.2 decades off, too high in 8, which misses, and is no better than guessing one value for all (rev-vdW-DF2 was 4.0 decades off, too high in 8, and misses). About half of those references are our estimates from the dose that saturates a face, whereas the calculation is for its best site. The 12 chances that H₂ or CH₄ reacts at a collision with a metal were 1.6 decades off, too high in 12, which passes (rev-vdW-DF2 was 1.0 decades off, too high in 10, and passes). The 43 full layers' densities were 27% off, which misses. On metals the outcome was right for 42 of 43 molecules that react on heating, and 18 of 27 that leave whole, which misses. Another 5 of its slowest cases hadn't ended. No rate was checked for a precursor of Mo, Ru or Hf, on a native oxide, or for any precursor on a layer. The NiSi(010) slab isn't in its lowest form. The values here count from the slab as it was prepared, unless they say otherwise. We didn't test whether a state has taken a lower form.", "definitions": "Energies are electronic ones, in eV, with no zero-point term. A binding energy, a top and a reaction energy count from the surface and the molecule apart, and are negative where they lie lower. A reaction's top is its highest saddle, or what stands in for one, and its products may lie higher still. Its barrier is that top above the whole molecule's bound state, as it's given. No barrier was searched between that state and the gas or a path's start, so the desorption barrier is taken as the binding's size. A reaction's values are those of the site where its path was followed, and its product may lie lower at another. A table of the fastest reaction's rates takes each method's own fastest at each temperature. But on a layer each reaction's way in from the gas was followed too, and gives the top where it's the harder step. A layer's loss counts from the intact layer, with any co-reactant apart. It's that of one of the better-held molecules, so a weaker one may go sooner, and the last ones later. A method that has no value for it is given r²SCAN+rVV10's in the fates. Those and the uptakes are a freshly dosed layer's, before any co-reactant. A star marks what is bound to the surface, and ·H a molecule or ligand that has taken up a hydrogen.", "rates": {"about": "Rates are by transition-state theory, from each named method's energies on r²SCAN+rVV10's structures, with a value for each temperature. The spread is the range of the methods' logarithms. rev-vdW-DF2 and optB88-vdW are close kin, so their agreement shows little. Gases are ideal, with their translation, rigid rotation, symmetry number and spin. Calculated vibrations are r²SCAN+rVV10's harmonic ones, of the whole molecule and of the surface's light atoms that it engages. A small imaginary one counts as real, and any under 50 cm⁻¹ is raised to that. Estimated vibrations come from a rule of ours, which turns a gas's rigid motions into soft vibrations and is fitted to calculated ones, so their prefactors are only typical ones. On 919 calculated states, most of them outside that fit, it misses the free energy's thermal part by 12% on average (about 13-fold in a rate at 280 °C), and by far more with bulky ligands, so it's shifted to match a like calculated state where there is one. For a bulky precursor that is bonded or reacting on an insulator's layer, that shift instead comes from fits of ours to how tightly its structure is held, made on about 4,000 calculated states. With each face left out in turn, they miss those states' thermal part by 5% on average (about threefold in a rate at 250 °C). They're less sure in the most crowded states, and at a top that is no saddle. On a conductor's layer the same fits are used, and are less sure, since they were made on insulators. They're corrected there by half of their mean miss on the clean face, for that precursor or else for others. Every site is taken to cover 0.2 nm², to match the calculated one, to ignore its neighbours and to trap each molecule that strikes it while it's empty. Desorption follows from that by detailed balance. “At once” marks a constant over kT/h, about 10¹³ s⁻¹, where this theory fails and no spread is given. A reaction's rate is how fast an unreacted site is converted for good, if that were its only reaction. A product can fall back until its by-product leaves, or until a further step uses it up, which is assumed to take a second. Only the time that a site spends unreacted is counted, so a rate can exceed that step's. A layer's group that leaves as a molecule counts as lost only once it's in the gas. An H atom that splits off an arriving molecule on a metal is assumed not to return. The rate includes the wait for a molecule, so it can't exceed the collisions, and methods that all reach that limit may still differ on the barrier. Tunnelling, other conformers and a weakly bound molecule's free gliding are left out, so the spread isn't the whole error. These are single steps on an ideal face, and not rates of growth.", "celsius": [150, 250, 350], "pressures_Pa": {"precursor": 10, "inhibitor": 100, "co-reactant": 100}}, "surfaces": {"NiSi(010)": {"is": "bare NiSi(010), in the setting Pnma, whose b is the shortest axis", "note": "This five-layer slab takes a (1×2) distortion of up to 0.5 Å, which is calculated and not a measured one, and an adsorbate can change it.", "work_function_eV": {"r²SCAN+rVV10": 4.78}}, "HfO₂": {"is": "amorphous HfO₂ with 6.7 OH per nm²", "note": "This is one patch of 1.2 nm² of one glass, whose sites differ from each other and from other patches'.", "slab's_band_edges_from_the_vacuum_eV": {"r²SCAN+rVV10": {"highest_filled": -5.69, "lowest_empty": -1.4}, "HSE06-D3(BJ)": {"highest_filled": -6.39, "lowest_empty": -1.07}}}}, "precursor_on_the_clean_surfaces": {"NiSi(010)": {"cell": "1.13 nm², 80 atoms before the gas, 3×3 k-points and 510 eV", "doubts": ["Some of these results are doubtful; see the notes after them."], "whole_molecule": {"held_by": "2 bonds between its N and the face's Si and 1 bond between its Hf and the face's Si", "shortest_distances_Å": {"its N to the face's Si": 1.86, "its Hf to the face's Si": 2.97}, "its_most_stretched_bond": "Hf–N, by 17%", "binding_energy_eV": {"r²SCAN+rVV10": -3.66, "rev-vdW-DF2": -3.04, "optB88-vdW": -3.14, "spread": "0.62 eV (17%)"}, "vibrations": "calculated", "desorption": {"log10_rate_constant_per_second": {"r²SCAN+rVV10": [-17.2, -9.2, -3.8], "rev-vdW-DF2": [-9.8, -3.2, 1.2], "optB88-vdW": [-11.0, -4.2, 0.4], "spread": [7.4, 6.0, 5.0]}}}, "fastest_reaction_by_r²SCAN+rVV10_at_250_C": {"equation": "Hf(NMe₂)₄ → Hf(NMe₂)₃* + NMe₂*, with further changes of bonds", "doubts": ["Some of these results are doubtful; see the notes after them."], "sort": "scission of its Hf–NMe₂ bond", "lengths_at_its_top_Å": {"Hf–N, parting": 3.55}, "bader_charge_of_the_gas's_atoms_at_its_end_e": -0.96, "vibrations": "calculated", "notes_on_the_results": {"doubts": ["Another proposed path, which might be lower, came to nothing in DFT.", "Bonds other than its own changed too, and the energies include that.", "On its path the molecule comes near its periodic image, so the values include that contact."]}}, "other_reactions": [{"equation": "Hf(NMe₂)₄ → C₈H₂₃HfN₄* + H*, by C–H scission", "doubts": ["Some of these results are doubtful; see the notes after them."], "notes_on_the_results": {"doubts": ["On its path the molecule comes near its periodic image, so the values include that contact.", "Its reaction energy is that of a lower form of the product, to which no way was calculated."]}}], "notes_on_the_results": {"doubts": ["The bound molecule comes within 2.1 Å of its periodic image, so its energy includes that contact."]}}, "HfO₂": {"cell": "1.19 nm², 105 atoms before the gas, 1×1 k-points and 540 eV", "doubts": ["Some of these results are doubtful; see the notes after them."], "whole_molecule": {"held_by": "1 bond between its Hf and the face's O, 1 bond between its N and the face's Hf and 1 hydrogen bond between its N and the face's H", "shortest_distances_Å": {"its Hf to the face's O": 2.13, "its N to the face's Hf": 2.33, "its N to the face's H": 1.88}, "its_most_stretched_bond": "Hf–N, by 11%", "bader_charge_of_the_bound_molecule_e": 0.07, "binding_energy_eV": {"r²SCAN+rVV10": -2.19, "rev-vdW-DF2": -1.83, "optB88-vdW": -2.14, "HSE06-D3(BJ)": -2.18, "ωB97M-V": -2.24, "spread": "0.41 eV (19%)"}, "vibrations": "calculated", "desorption": {"log10_rate_constant_per_second": {"r²SCAN+rVV10": [-2.5, 2.2, 5.5], "rev-vdW-DF2": [5.7, 8.3], "optB88-vdW": [-1.9, 2.7, 5.9], "HSE06-D3(BJ)": [-2.4, 2.3, 5.5], "ωB97M-V": [-3.2, 5.0]}}}, "fastest_reaction_by_r²SCAN+rVV10_at_250_C": {"equation": "O–H* + Hf(NMe₂)₄ → O–Hf(NMe₂)₃* + HNMe₂", "doubts": ["Some of these results are doubtful; see the notes after them."], "sort": "exchange of its NMe₂ with the face's O–H", "lengths_at_its_top_Å": {"O–H, parting": 1.1, "Hf–O, forming": 2.56}, "desorption_barrier_of_the_by_product_eV": {"r²SCAN+rVV10": 1.08, "rev-vdW-DF2": 0.94, "optB88-vdW": 1.08, "HSE06-D3(BJ)": 0.92, "ωB97M-V": 1.17, "spread": "0.25 eV (23%)"}, "vibrations": "calculated and estimated", "notes_on_the_results": {"doubts": ["Another proposed path, which might be lower, came to nothing in DFT."]}}, "other_reactions": [{"equation": "Hf(NMe₂)₄ → HfC₈H₂₄N₄(H)*, with what it took from the face in brackets", "no_result": "DFT followed it, but its top, its product or its rate was unsound, so its values are left out. As calculated it wasn't clearly faster than those that are given, though it might be."}, {"equation": "Hf(NMe₂)₄ → Hf(NMe₂)₃* + NMe₂*", "no_result": "DFT followed it, but its top, its product or its rate was unsound, so its values are left out. As calculated it wasn't clearly faster than those that are given, though it might be."}], "notes_on_the_results": {"doubts": ["The face has rearranged under the bound molecule, in that 1 of its Hf–O bonds parted. The binding includes that, and no barrier to it was searched for."]}}}, "inhibitor_on_the_clean_surfaces": {"NiSi(010)": {"cell": "1.13 nm², 80 atoms before the gas, 3×3 k-points and 510 eV", "whole_molecule": {"held_by": "3 bonds between its C and the face's Si and 2 bonds between its C and the face's Ni", "shortest_distances_Å": {"its C to the face's Si": 2.01, "its C to the face's Ni": 2.11}, "its_most_stretched_bond": "C–C, by 11%", "bader_charge_of_the_bound_molecule_e": -1.31, "binding_energy_eV": {"r²SCAN+rVV10": -2.29, "rev-vdW-DF2": -1.93, "optB88-vdW": -1.82, "spread": "0.47 eV (21%)"}, "vibrations": "calculated", "desorption": {"log10_prefactor_per_second_at_250_C": 20.1, "log10_rate_constant_per_second": {"r²SCAN+rVV10": [-6.7, 1.9], "rev-vdW-DF2": [-2.4, 1.9, 4.8], "optB88-vdW": [-1.2, 2.9, 5.7]}}}, "fastest_reaction_by_r²SCAN+rVV10_at_250_C": {"equation": "aniline → NHPh* + H*, by N–H scission", "doubts": ["Some of these results are doubtful; see the notes after them."], "sort": "scission of its N–H bond", "lengths_at_its_top_Å": {"N–H, parting": 1.65}, "bader_charge_of_the_gas's_atoms_at_its_end_e": -1.6, "reaction_energy_eV": {"r²SCAN+rVV10": -2.4, "rev-vdW-DF2": -2.02, "optB88-vdW": -2.03, "spread": "0.38 eV (16%)"}, "vibrations": "calculated", "log10_prefactor_per_second_at_250_C": 12.9, "notes_on_the_results": {"doubts": ["By r²SCAN+rVV10 at 250 °C its H could return within a second, so its rate holds only if that H is carried off.", "Its reaction energy is that of a lower form of the product, to which no way was calculated."]}}, "other_reactions": [{"equation": "aniline → C₆H₆N* + H*, by C–H scission", "r²SCAN+rVV10": {"reaction_energy_eV": -2.17}}]}, "HfO₂": {"cell": "1.19 nm², 105 atoms before the gas, 1×1 k-points and 540 eV", "whole_molecule": {"held_by": "1 bond between its N and the face's Hf and 1 hydrogen bond between its H and the face's O", "shortest_distances_Å": {"its N to the face's Hf": 2.45, "its H to the face's O": 1.93}, "bader_charge_of_the_bound_molecule_e": 0.05, "binding_energy_eV": {"r²SCAN+rVV10": -1.4, "rev-vdW-DF2": -1.18, "optB88-vdW": -1.42, "HSE06-D3(BJ)": -1.54}, "vibrations": "calculated", "desorption": {"log10_prefactor_per_second_at_250_C": 18.3, "log10_rate_constant_per_second": {"r²SCAN+rVV10": [3.1, 6.0, 8.0], "rev-vdW-DF2": [5.7, 8.1, 9.7], "optB88-vdW": [2.8, 5.8, 7.8], "HSE06-D3(BJ)": [1.4, 4.7, 6.9], "ωB97M-V": [1.9, 5.1, 7.2], "spread": [3.4, 2.8]}}}, "fastest_reaction_by_r²SCAN+rVV10_at_250_C": {"equation": "OH* + aniline → NHPh* + H₂O", "sort": "condensation of its N–H with the face's O–H group", "lengths_at_its_top_Å": {"N–H, parting": 1.44, "H–O, forming": 1.11, "Hf–N, forming": 2.28}, "reaction_energy_with_the_by_product_in_the_gas_eV": {"r²SCAN+rVV10": 0.28, "optB88-vdW": 0.29, "HSE06-D3(BJ)": 0.1, "ωB97M-V": 0.25}, "desorption_barrier_of_the_by_product_eV": {"r²SCAN+rVV10": 0.63, "rev-vdW-DF2": 0.58, "optB88-vdW": 0.65, "HSE06-D3(BJ)": 0.58, "ωB97M-V": 0.6, "spread": "0.07 eV (11%)"}, "vibrations": "calculated", "log10_prefactor_per_second_at_250_C": 13.2}, "other_reactions": [{"equation": "aniline → aniline*, which only swaps a proton with the face", "doubts": ["Some of these results are doubtful; see the notes after them."], "r²SCAN+rVV10": {"reaction_energy_eV": -1.37}, "notes_on_the_results": {"doubts": ["At 250 °C its product mostly falls back.", "Its saddle is very loose, or another motion's.", "Bonds other than its own changed too, and the energies include that.", "Its product is the whole molecule again, so its energy is no scission's, and its rate is only that of the swap."]}}]}}, "inhibitor_layers": {"NiSi(010)": {"form": "a layer of C₆H₆N and H from aniline, held by N–Si, C–Si and C–Ni bonds (aniline → C₆H₆N* + H*)", "molecules_in_the_cell": 4, "molecules_per_nm2": 3.5, "height_Å": 5.2, "bonds_to_the_face": {"N–Si": {"for_each_molecule": 1.0, "mean_Å": 1.76}, "C–Ni": {"for_each_molecule": 0.5, "mean_Å": 2.2}, "C–Si": {"for_each_molecule": 0.5, "mean_Å": 1.94}}, "share_of_the_face_hidden_from_above": 0.96, "widest_opening_from_above_Å": 1.0, "widest_opening_with_one_missing_Å": 3.0, "energy_of_adding_the_first_eV": {"r²SCAN+rVV10": -2.6, "rev-vdW-DF2": -2.04, "optB88-vdW": -1.99, "spread": "0.61 eV (23%)"}}, "HfO₂": {"form": "a layer of C₆H₆N from aniline, held by N–Hf bonds, in place of some of the face's OH (aniline + OH* → C₆H₆N* + H₂O)", "molecules_in_the_cell": 5, "molecules_per_nm2": 4.2, "height_Å": 4.2, "bonds_to_the_face": {"N–Hf": {"for_each_molecule": 1.6, "mean_Å": 2.26}}, "share_of_the_face_hidden_from_above": 0.95, "widest_opening_from_above_Å": 1.2, "widest_opening_with_one_missing_Å": 2.3, "face's_protons_left_in_the_cell": {"O–H": 3}, "energy_of_adding_the_first_eV": {"r²SCAN+rVV10": 0.23, "rev-vdW-DF2": 0.34, "optB88-vdW": 0.24, "HSE06-D3(BJ)": 0.04, "ωB97M-V": 0.19, "spread": "0.30 eV (130%)"}, "loss_by_heat": {"equation": "C₆H₆N* + H* → aniline", "doubts": ["Some of these results are doubtful; see the notes after them."], "reaction_energy_with_the_by_product_in_the_gas_eV": {"r²SCAN+rVV10": 1.11, "rev-vdW-DF2": 0.84, "optB88-vdW": 1.06, "HSE06-D3(BJ)": 1.26, "ωB97M-V": 1.13, "spread": "0.42 eV (38%)"}, "vibrations": "calculated and estimated", "log10_rate_per_molecule_per_second": {"r²SCAN+rVV10": [4.8, 6.9], "rev-vdW-DF2": [6.7, 8.0], "optB88-vdW": [0.9, 4.2, 6.4], "HSE06-D3(BJ)": [0.2, 3.6, 5.9], "ωB97M-V": [0.3, 3.7, 6.0]}, "notes_on_the_results": {"doubts": ["A stretch of its way has no located saddle, and a higher one may lie there.", "Its top has no imaginary vibration among the atoms that were moved, so it's very flat, or needs more of the face to move.", "The layer is crowded, in that its weakest molecule gains 0.5 eV less than a lone one in r²SCAN+rVV10. Any one molecule's loss can relieve that, so a fast loss may only thin the layer."]}}, "loss_by_H₂O": {"equation": "C₆H₆N* + H₂O → aniline + OH*", "doubts": ["Some of these results are doubtful; see the notes after them."], "reaction_energy_with_the_by_product_in_the_gas_eV": {"r²SCAN+rVV10": -0.2, "rev-vdW-DF2": -0.23, "optB88-vdW": -0.03, "HSE06-D3(BJ)": 0.04, "ωB97M-V": -0.04, "spread": "0.27 eV (135%)"}, "vibrations": "calculated", "log10_rate_per_molecule_per_second": {"r²SCAN+rVV10": [4.2, 4.4, 4.0], "rev-vdW-DF2": [3.8, 3.4, 3.1], "optB88-vdW": [4.4, 4.0, 3.7], "HSE06-D3(BJ)": [3.1, 2.9, 2.7], "ωB97M-V": [3.3, 3.4, 3.1]}, "notes_on_the_results": {"doubts": ["A stretch of its way has no located saddle, and a higher one may lie there.", "One of its bonds parts where no saddle was located, so its saddle is that of another stage.", "The layer is crowded, in that its weakest molecule gains 0.5 eV less than a lone one in r²SCAN+rVV10. Any one molecule's loss can relieve that, so a fast loss may only thin the layer."]}}, "notes_on_the_results": {"doubts": ["At 200 °C, with the inhibitor at 100 Pa and what it gives off at 0.1 Pa, this layer's free energy is about 1.2 eV a cell above that of the clean face, by r²SCAN+rVV10 and a lone molecule's thermal terms. So it would fill only with more of the inhibitor, or less of that gas."]}}}, "precursor_on_a_full_layer": {"NiSi(010)": {"cell": "1.13 nm², with 136 atoms in the slab and its layer, 2×2 k-points and a cutoff of 510 eV", "whole_molecule": {"held_by": "no bond or hydrogen bond, going by distances", "shortest_distances_Å": {"its H to an inhibitor's C": 2.67}, "height_of_its_Hf_above_the_undisturbed_layer's_highest_heavy_atom_Å": 2.2, "bader_charge_of_the_bound_molecule_e": -0.01, "binding_energy_eV": {"r²SCAN+rVV10": -0.92, "rev-vdW-DF2": -0.84, "optB88-vdW": -1.2, "spread": "0.36 eV (39%)"}, "vibrations": "estimated", "desorption": {"log10_prefactor_per_second_at_250_C": 19.1, "log10_rate_constant_per_second": {"r²SCAN+rVV10": [9.4, 11.3, 12.5], "rev-vdW-DF2": [10.4, 12.1, "at once"], "optB88-vdW": [6.2, 8.7, 10.3], "spread": [4.2, 3.4, null]}}}, "fastest_reaction_by_r²SCAN+rVV10_at_250_C": {"equation": "Hf(NMe₂)₄ → C₈H₂₃HfN₄* + H*, by C–H scission", "doubts": ["Some of these results are doubtful; see the notes after them."], "sort": "scission of one of its C–H bonds", "lengths_at_its_top_Å": {"C–H, parting": 1.98}, "vibrations": "estimated", "log10_prefactor_per_second_at_250_C": 10.8, "notes_on_the_results": {"doubts": ["By r²SCAN+rVV10 at 250 °C its H could return within a second, so its rate holds only if that H is carried off."]}}, "other_reactions": [{"equation": "Hf(NMe₂)₄ → Hf(NMe₂)₃* + NMe₂*", "doubts": ["Its way in between the inhibitors wasn't followed all the way from the gas, and may have a higher point."], "notes_on_the_results": {"doubts": ["At 250 °C its product mostly falls back."]}}, {"equation": "[C₆H₅N]H* + Hf(NMe₂)₄ → [C₆H₅N]Hf(NMe₂)₃* + HNMe₂, where the inhibitor's group is in square brackets", "doubts": ["Some of these results are doubtful; see the notes after them."], "r²SCAN+rVV10": {"reaction_energy_with_the_by_product_in_the_gas_eV": 0.07}, "notes_on_the_results": {"doubts": ["Its saddle wasn't followed down to the reactants and the products."]}}]}}, "precursor_on_a_layer_with_one_molecule_missing": {"NiSi(010)": {"cell": "1.13 nm², with 122 atoms in the slab and its layer, 2×2 k-points and a cutoff of 510 eV", "whole_molecule": {"held_by": "no bond or hydrogen bond, going by distances", "shortest_distances_Å": {"its H to the face's Ni": 2.2}, "height_of_its_Hf_above_the_undisturbed_layer's_highest_heavy_atom_Å": 0.6, "bader_charge_of_the_bound_molecule_e": 0.04, "binding_energy_eV": {"r²SCAN+rVV10": -1.17, "rev-vdW-DF2": -1.05, "optB88-vdW": -1.44, "spread": "0.39 eV (33%)"}, "vibrations": "estimated", "desorption": {"log10_prefactor_per_second_at_250_C": 19.1, "log10_rate_constant_per_second": {"r²SCAN+rVV10": [6.5, 8.9, 10.6], "rev-vdW-DF2": [8.0, 10.1, 11.5], "optB88-vdW": [3.2, 6.3, 8.3], "spread": [4.8, 3.8, 3.2]}}}, "fastest_reaction_by_r²SCAN+rVV10_at_250_C": {"equation": "Hf(NMe₂)₄ → C₈H₂₃HfN₄* + H*, by C–H scission", "doubts": ["Some of these results are doubtful; see the notes after them."], "sort": "scission of one of its C–H bonds", "lengths_at_its_top_Å": {"C–H, parting": 1.95}, "vibrations": "estimated", "log10_prefactor_per_second_at_250_C": 11.8, "notes_on_the_results": {"doubts": ["By r²SCAN+rVV10 at 250 °C its H could return within a second, so its rate holds only if that H is carried off.", "Its product has a HfC₈H₂₃N₄ with no bond to the face or the layer. Whether that would stay wasn't calculated."]}}, "other_reactions": [{"equation": "[C₆H₅N]H* + Hf(NMe₂)₄ → [C₆H₅N]Hf(NMe₂)₃* + HNMe₂, where the inhibitor's group is in square brackets"}]}}, "comparison": {"about": "These are calculated steps on ideal slabs, and no forecast of whether or where a film grows, even where the methods agree. A rule that we built on such steps called 22 of 50 published cases of selective deposition rightly (44%), where always saying “no selectivity” gets 25. What follows comes from the same states as the rates above. The precursor's uptake is how often an empty site gains it for at least a second. Where the bound molecule stays that long, every collision is assumed to count, less any that a calculated saddle before that state turns back. Otherwise it's the collisions times the chance of its likeliest reaction that leaves its central atom there. It has a range where a product can fall back or carry that atom off, or where the whole molecule, if it ignored its neighbours, would fill most sites but leaves within a second, as the further step that uses that state up takes a second or no time. Where r²SCAN+rVV10 has a by-product leave within that second, its calculated exit is the further step, and gives no range. By our own criterion the inhibitor stays where a lone molecule takes the layer's form within 100 s at 100 Pa, and then can't return to the gas within a second. A form that loses an H to a metal, or an acidic one to a bare metallic nitride's N or a metal's adsorbed O (whose hop to the metal is assumed), stays instead unless it's over 0.2 eV uphill in free energy, with that H adsorbed or gone as H₂ at 0.1 Pa, and always where we lack the H's energy. The layer is then taken to be complete, unless heat removes one of its molecules, or takes one over the top of a scission on a metal (other than a β hydrogen's), within a second, which may only thin it, and the precursor then has no rate. Nor has it where a form that wouldn't last crosses such a top, or loses one of two fragments other than H, sooner than it returns to the gas. Otherwise, where no form stays the surface is taken to be clean, though a few molecules may still break there, and where only another form does, whose layer wasn't calculated, the precursor has no rate. A layer is full by our own cut-off on what a further molecule gains, and a missing molecule's site is as it was before the inhibitor came. Further bonds, cross-links and reactions of a molecule's leftover ligands are left out, and only a few sorts of loss were searched. A form that has given off a by-product is assumed not to return, though on a hydroxylated oxide it might, by taking a neighbouring OH's proton.", "the_inhibitor's_fate": {"NiSi(010)": {"note": "These leave out its decomposition, which has no calculated rate.", "r²SCAN+rVV10": ["stays unless it decomposes", "stays unless it decomposes", "stays but may not fill its layer"], "rev-vdW-DF2": ["stays unless it decomposes", "stays unless it decomposes", "stays but may not fill its layer"], "optB88-vdW": ["stays unless it decomposes", "stays unless it decomposes", "stays but may not fill its layer"]}, "HfO₂": {"r²SCAN+rVV10": ["thins or decomposes", "thins or decomposes", "thins or decomposes"], "rev-vdW-DF2": ["thins or decomposes", "thins or decomposes", "thins or decomposes"], "optB88-vdW": ["thins or decomposes", "thins or decomposes", "thins or decomposes"], "HSE06-D3(BJ)": ["thins or decomposes", "thins or decomposes", "thins or decomposes"], "ωB97M-V": ["reacts too slowly to stay", "thins or decomposes", "thins or decomposes"]}}, "log10_of_the_precursor's_uptake_on_NiSi(010)_over_that_on_HfO₂": {"without the inhibitor": {"r²SCAN+rVV10": [0.0, 0.0, 0.0], "rev-vdW-DF2": [0.0, 0.0, 0.2], "optB88-vdW": [0.0, 0.0, 0.0], "spread": [0.0, 0.0, 0.2]}}, "at_250_C": {"the inhibitor": "By r²SCAN+rVV10, on NiSi(010) the inhibitor stays unless it decomposes, and on HfO₂ it thins or decomposes. On NiSi(010) no rate is given for the layer's loss by heat or H₂O. On HfO₂ heat removes a better-held molecule of the layer in very roughly 10^-5 s (C₆H₆N* + H* → aniline, +1.1 eV). What that leaves can differ from the calculated gap. On HfO₂ H₂O removes a better-held molecule of the layer in very roughly 10^-4 s (C₆H₆N* + H₂O → aniline + OH*, -0.2 eV). What that leaves can differ from the calculated gap.", "without the inhibitor": "By r²SCAN+rVV10, on NiSi(010) the precursor binds by 3.7 eV and stays, and is assumed to be taken up at every collision, which is an upper limit, as any barrier on its way in is left out. On HfO₂ the precursor is taken up by reacting (O–H* + Hf(NMe₂)₄ → O–Hf(NMe₂)₃* + HNMe₂), at about 10^4 s⁻¹. Its calculated uptake is within tenfold on the two by all 3 methods. It's over 1 s⁻¹ on both by all 3 methods."}}, "run_times": {"about": "Measured hours of all the calculations that this pair draws on, most of which other records share. A card is a GPU.", "programs": ["dft", "dft", "PET-MAD-S 1.6.0", "simple-dftd3 1.7"], "r²SCAN+rVV10": {"core_hours": 1668.68}, "rev-vdW-DF2": {"core_hours": 115.71}, "optB88-vdW": {"core_hours": 101.37}, "HSE06-D3(BJ)": {"core_hours": 34.07, "card_hours": 0.3}, "ωB97M-V": {"core_hours": 98.83, "card_hours": 0.68}, "searches, and other runs": {"core_hours": 630.78, "card_hours": 0.41}}}